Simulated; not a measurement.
{"formula": "ZrNb2Ge2", "space_group": "P4/mbm", "property": "electric field gradients and quadrupole couplings", "method": {"name": "r²SCAN", "program": "dft", "known_error": "In our tests on 74 crystals, 83 quadrupole couplings of various elements lay typically 10% from the measured ones, and within 25% four times in five, though small ones can be far off."}, "notes": ["The gradients are for atoms at rest. Vzz is the tensor's principal value of largest size. A coupling is the size of eQVzz/h, for the isotope's tabulated quadrupole moment Q (Stone, IAEA, INDC(NDS)-0833, 2021)."], "caution": "Some of these results are doubtful; see the notes after them.", "values": {"sites": {"Zr": {"Vzz_1e21_V_per_m2": -5.0, "asymmetry": 0.0, "isotope": "91Zr", "quadrupole_coupling_size_MHz": 21.3, "highest_NQR_line_MHz": 6.38}, "Nb": {"Vzz_1e21_V_per_m2": -2.17, "asymmetry": 0.25, "Vzz_axis": "at right angles to c", "isotope": "93Nb", "quadrupole_coupling_size_MHz": 16.8, "highest_NQR_line_MHz": 2.79}, "Ge": {"Vzz_1e21_V_per_m2": 5.53, "asymmetry": 0.8, "isotope": "73Ge", "quadrupole_coupling_size_MHz": 26.2, "highest_NQR_line_MHz": 4.14}}}, "structure": {"cell": {"a": 7.02, "c": 3.555}, "sites": [["Zr", "2a", 0, 0, 0], ["Nb", "4h", 0.1682, 0.6682, 0.5], ["Ge", "4g", 0.3702, 0.8702, 0]], "relaxed_in": "r²SCAN", "starting_structure": "a calculated one from the Alexandria database"}, "ground_state": {"method": "r²SCAN", "program": "dft", "energy_above_hull_meV_per_atom": 99, "magnetic_order": "none"}, "notes_on_the_results": {"notes": ["By Löwdin's projections, Nb's d orbitals hold 4.44 electrons, and dxy + dx²−y² − (dxz + dyz)/2 − dz² is −0.11, with z along the axis of Vzz. These counts move charge from anions to cations, so they compare only between sites with like neighbours, and to about 0.03 electron. A positive imbalance makes Vzz more positive, but uneven p orbitals, which aren't counted, often outweigh it.", "At Zr and Ge, a coarser mesh of k-points may change the gradient by up to a quarter, or by 0.04 × 10²¹ V/m² where it is small."]}, "run_times": {"this_property": ["r²SCAN single point with electric field gradients (10 atoms, 2,268 k-points): 14 s on 16 vCPUs (Intel Xeon).", "r²SCAN single point with electric field gradients (10 atoms, 1,078 k-points): 26 s on 4 vCPUs (Intel Xeon).", "r²SCAN single point (10 atoms, 504 k-points): 22 s on 4 vCPUs (Intel Xeon).", "Together these used 6.9 vCPU-minutes."]}}